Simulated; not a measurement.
{"formula": "Nb2VFe", "space_group": "P4/mmm", "property": "magnetocrystalline anisotropy and orbital moments", "method": {"name": "r²SCAN with spin–orbit coupling, in the projected form, by second variation, summed by tetrahedra", "program": "dft", "known_error": "On 20 ferromagnetic metals in our tests, given their measured structures and orders, it had the measured easy direction for 16 and the anisotropy constant within a factor of two for 10, but another order can reverse its sign. r²SCAN has no unique form for spins that can tilt. On 60 random magnets with small cells, in the DFT code but with smearing, older PAW data and coarser k-meshes, the spin–orbit part in its multicollinear form, which we trust less, differed from the projected form's by a median of 21%, and had the other sign for 6. In the projected form, second variation came within 10% of self-consistent runs for 56 of the 58 of those that had both."}, "notes": ["The anisotropy is for 0 K, and includes the dipolar energy. We haven't tested the orbital moments against measurements.", "The remaining notes are on the crystal's structure and ground state.", "r²SCAN puts the magnetic metals Cr, Fe and Co too low in energy beside many of their compounds, so one that has been made can seem unstable, most of all where that element is among its competing phases.", "r²SCAN can give a metal moments that are too large, or that the real one lacks, and can choose the wrong order."], "caution": "Some of these results are doubtful; see the notes after them.", "values": {"anisotropy_constant_MJ_per_m3": 0.088, "anisotropy_energy_meV_per_magnetic_atom": 0.033, "easy_axis": "c", "direction_is_clear_of_the_k_point_error": false, "spin_magnetisation_T": 0.06, "orbital_moments_μB": {"spins along c": {"Nb": -0.008, "V": -0.028, "Fe": 0.038}, "spins along a": {"Nb": -0.009, "V": -0.022, "Fe": 0.039}}}, "structure": {"cell": {"a": 3.11, "c": 6.249}, "sites": [["Nb", "2g", 0, 0, 0.2544], ["V", "1c", 0.5, 0.5, 0], ["Fe", "1d", 0.5, 0.5, 0.5]], "relaxed_in": "r²SCAN", "starting_structure": "a calculated one from the Alexandria database"}, "ground_state": {"method": "r²SCAN", "program": "dft", "energy_above_hull_meV_per_atom": 81, "magnetic_order": "ferrimagnetic"}, "notes_on_the_results": {"notes": ["Spin–orbit coupling is added to the collinear state by second variation. In r²SCAN the spin moments within atomic spheres are Nb −0.24, V −0.54, Fe 1.81 μB. The magnetic atoms are taken to be those of Fe.", "The easy axis comes out as c. Spins at right angles to it, along a, cost 0.0332 meV per magnetic atom more, so K = 0.088 MJ/m³, to within about 0.057 from the k-points and how they are summed. K is too near its error, so which direction is easier isn't settled.", "In meV per magnetic atom, the energy along a less that along c is made of +0.074 from spin–orbit coupling in second variation with smearing, −0.013 from removing the smearing and −0.028 from the dipolar fields between the atoms (without a sample's shape). Half the change in each element's spin–orbit energy is Nb +0.025, V +0.009, Fe +0.035. That splits what two elements cause together equally between them, and would add up to the first part if second order were exact.", "Orbital moments are means over a site's atoms, projected on orthogonalised (Löwdin) atomic orbitals, in second variation, and positive where parallel to the atom's spin.", "The anisotropy field 2|K|/M would be 3.95 T and the hardness 5.93, but no field, magnetic hardness or energy product is given as a value, since K's sign isn't settled.", "The dipolar part is summed over the spin density of the run without spin–orbit coupling. It leaves out each atom's field on itself, taking an atom to be all the points that lie nearest to it. With touching spheres as the atoms, it would be −0.026 meV per magnetic atom, in place of −0.028.", "In its projected form, r²SCAN sees the spin density only along the direction that is being tested, so a tilt of the spins away from that direction has no exchange field.", "The finest k-mesh has 15,552 points. The directions' energies are summed on it by tetrahedra, which have no smearing but converge more slowly with the k-mesh. The density, the spin and orbital moments and the elements' shares have a Gaussian smearing of 0.1 eV. The PAW data and the cutoff, of 561 eV, are the defaults of the DFT code."]}, "run_times": {"this_property": ["r²SCAN single point (4 atoms, 576 k-points, spin-polarised): 21 s on 4 vCPUs (Intel Xeon).", "NumPy and SciPy, dipolar sum over the spin density: 4 s on 4 vCPUs (Intel Xeon).", "r²SCAN single point with force-theorem magnetic anisotropy, continued from the converged state, 2 runs (4 atoms, 576 k-points, spin-polarised): 2.4 min (4,608-point k-mesh for the non-self-consistent bands) and 5.1 min (15,552-point k-mesh for the non-self-consistent bands) on 4 vCPUs (Intel Xeon).", "Together these used 31 vCPU-minutes."]}}